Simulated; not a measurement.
{"formula": "C3H6N8O", "space_group": "P2_1/c", "property": "refractive index and optical absorption", "method": {"name": "r²SCAN+rVV10 by independent particles, moved to HSE06's gap, without excitons, local fields, phonons or spin–orbit coupling", "program": "dft", "known_error": "In our tests on three crystals of molecules or rare-gas atoms the refractive index was 6 to 9% too high, partly because their relaxed cells are denser than the measured ones."}, "notes": ["Local fields, which are strong in a molecule or a molecular ion, would lower the index most along its bonds, and can halve the birefringence, though they hardly changed a carbonate's.", "The onsets rest on HSE06's gap, which is too narrow in such crystals, and leave out excitons, which lower a real edge and so take back much of that error, or reverse it. In our two tests, that gap lay 0.3 and 0.4 eV above the measured edge of absorption.", "The remaining notes are on the crystal's structure and ground state.", "In a crystal of molecules, the gap in r²SCAN+rVV10 was typically 35 to 45% narrower than by G₀W₀ in our tests."], "structure": {"cell": {"a": 8.335, "b": 7.125, "c": 12.172, "beta": 113.71}, "sites": [["C", "4e", 0.0245, 0.0359, 0.137], ["C", "4e", 0.1228, 0.6592, 0.4162], ["C", "4e", 0.2584, 0.5818, 0.9735], ["H", "4e", 0.1733, 0.1868, 0.4488], ["H", "4e", 0.2988, 0.1843, 0.7402], ["H", "4e", 0.2924, 0.5549, 0.2304], ["H", "4e", 0.3999, 0.1528, 0.5051], ["H", "4e", 0.3901, 0.0476, 0.8629], ["H", "4e", 0.4858, 0.0621, 0.7651], ["O", "4e", 0.0936, 0.6524, 0.9185], ["N", "4e", 0.0132, 0.6516, 0.6334], ["N", "4e", 0.1778, 0.7101, 0.6893], ["N", "4e", 0.1905, 0.0928, 0.1935], ["N", "4e", 0.2792, 0.1013, 0.4935], ["N", "4e", 0.2834, 0.5648, 0.7254], ["N", "4e", 0.2877, 0.6177, 0.465], ["N", "4e", 0.3673, 0.0598, 0.7741], ["N", "4e", 0.3781, 0.715, 1.0028]], "relaxed_in": "r²SCAN+rVV10", "starting_structure": "a measured one from the Crystallography Open Database"}, "values": {"refractive_index_at_long_wavelengths": 1.76, "electronic_permittivity": 3.1, "refractive_index_at_589_nm": 1.81, "refractive_index_at_589_nm_by_polarisation": {"at 5° from c": 1.49, "along b": 1.91, "nearly perpendicular to the bc plane": 1.97}, "birefringence_at_long_wavelengths": 0.425, "birefringence_at_589_nm": 0.48, "abbe_number": 21, "onset_of_direct_absorption_at_1_per_μm_eV": 4.35, "onset_above_band_gap_eV": 0.0, "onset_of_direct_absorption_at_10_per_μm_eV": 4.37, "direct_absorption_at_589_nm_per_μm": 0, "efficiency_of_an_ideal_solar_cell_0.5_μm_thick_by_direct_absorption_percent": 0.0}, "ground_state": {"method": "r²SCAN+rVV10", "program": "dft", "energy_above_hull_meV_per_atom": 209, "magnetic_order": "none"}, "notes_on_the_results": {"notes": ["Every transition is moved up by 0.92 eV, which makes the least direct gap 4.35 eV, as in HSE06. That is also its band gap.", "The transition across r²SCAN+rVV10's least direct gap, at Γ, is weak: its Kane energy 2|p|²/m is 0.56 eV, as a mean over polarisations. The first transition at that point whose mean Kane energy is 1 eV or more lies 0.15 eV higher. But absorption is strong just above that gap, so the transition across the least direct gap doesn't describe the edge.", "Some polarisation reaches 1 per μm at 4.35 eV, and at 4.51 eV all of them do, a spread of 0.16 eV. The first polarisation lies along b and the last along c, 90° apart.", "Up to 11 eV, the mean ε₂, smoothed by 0.1 eV, has 6 peaks, of which the lowest in energy and the most prominent are 5.5 at 4.6 eV, 4.5 at 6.7 eV, 2.6 at 7.9 eV and 2.6 at 10.1 eV."]}, "run_times": {"this_property": ["HSE06 single point with band energies (72 atoms, 12 k-points, bands at 7 k-points): 59 s on 32 vCPUs (Intel Xeon).", "r²SCAN+rVV10 single point with independent-particle optics (72 atoms, 24 k-points, 294 bands, k·p interpolation between the k-points): 47 s on 16 vCPUs (Intel Xeon).", "r²SCAN+rVV10 single point with independent-particle optics (72 atoms, 24 k-points, 1 k-point for the optics, 99 empty bands): 42 s on 16 vCPUs (Intel Xeon).", "Together these used 55 vCPU-minutes."]}}